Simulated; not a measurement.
{"formula": "Sb2S3", "space_group": "C2/m", "property": "point defect", "of": {"defect": "S vacancy", "site": ["S", "4i", 0.4301, 0, 0.1468]}, "method": {"name": "DD-RSH-CAM supercell at one k-point, with the atoms held where r²SCAN+rVV10 left them after a search in PBEsol, and corrected for its size", "program": "VASP 6.6.1, with our DFT code for the band gap and the permittivities, and pydefect 0.10.1 for the correction", "known_error": "Seven anion vacancies' levels were 0.2 eV from measured ones on average."}, "notes": ["Charges from +2 to −4 were calculated, in a supercell of 50 atoms whose images lie 9.5 Å apart. There, at one mean-value k-point, away from Γ, VASP relaxed 24 defect structures with PBEsol, and then, with r²SCAN+rVV10, the best at each charge that the defect held. A relaxation stops, often at its first step in the second functional, once it is predicted to gain under 4 meV more in the first or 8 meV in the second, and that gain is counted. One that runs out of steps may have up to 50 meV left. The size correction (after Kumagai and Oba) uses a static permittivity of 7 to 92 by axis. Of three sites it is on the one that is lowest at a charge of +2, by 0.72 and 0.89 eV in PBEsol. Its other charges were started only there, and on another site its levels may differ.", "VASP then ran DD-RSH-CAM on seven of the defect's structures and on the perfect cell, with the atoms held. Those are the states that were stable in r²SCAN or might become so, and the hybrid hasn't tested any other charge. The valence-band top is the perfect cell's highest level, moved by r²SCAN's step from its k-point to the true top, and the gap of 1.8 eV is DD-RSH-CAM's by our DFT code. These values leave out spin–orbit coupling, which narrows the ground state's gap by 0.04 eV. DD-RSH-CAM's share of exact exchange falls from 100% at short range to 11% at long range, which is the inverse of the crystal's electronic permittivity, and is half way between at 0.4 Å.", "The remaining notes are on the crystal's structure and ground state.", "The gap in r²SCAN+rVV10 is typically 20 to 30% too narrow, by our tests."], "caution": "Some of these results are doubtful; see the notes after them.", "values": {"host_band_gap_eV": 1.84, "stable_charges": [2, -2], "further_charges_may_be_stable": true, "transition_levels": [{"charges": "+2/-2", "above_valence_band_eV": 1.34, "below_conduction_band_eV": 0.5}]}, "structure": {"cell": {"a": 14.374, "b": 3.793, "c": 9.482, "beta": 97.82}, "sites": [["Sb", "4i", 0.0068, 0, 0.2928], ["Sb", "4i", 0.2461, 0, 0.6832], ["S", "4i", 0.1509, 0, 0.1715], ["S", "4i", 0.3533, 0, 0.5034], ["S", "4i", 0.4301, 0, 0.1468]], "relaxed_in": "r²SCAN+rVV10", "starting_structure": "a guess, made by putting other elements into another crystal's structure, and relaxing or resizing it with learned potentials"}, "ground_state": {"method": "r²SCAN+rVV10", "program": "our DFT code", "energy_above_hull_meV_per_atom": 41, "magnetic_order": "none"}, "notes_on_the_results": {"notes": ["The study in r²SCAN has these doubts. A charge more negative than −2 would be unusual for this defect, and isn't counted. With the Fermi level at the conduction-band bottom, Sb on S's site and a distant vacancy of Sb together cost 0.7 eV less, so there this vacancy may turn into such a pair. Whether a charge more negative than −2 is stable isn't known, since that turns on an energy that this method can't give. The hybrid ran only on its structures, so a level beside a charge of −4 isn't settled here either.", "As the Fermi level rises through the gap, the defect's charge seems to go from +2 to −2, then −4. (+2/−2) lies 1.34 eV above the valence-band top and 0.50 eV below the conduction-band bottom. It takes more than one electron at once (negative U), and there the charge +1 lies 0.09 eV higher, 0 lies 0.22 eV higher and −1 lies 0.22 eV higher. (−2/−4) isn't settled, and came out 1.41 eV above the valence-band top and 0.43 eV below the conduction-band bottom. It takes more than one electron at once (negative U), and there the charge −3 lies 0.14 eV higher.", "Counting from the valence-band top, the study from r²SCAN+rVV10's energies, in HSE06's gap of 1.8 eV, has (+2/+1) at 1.16 eV; (+1/0) at 1.17 eV; (0/−2) at 1.23 eV; (−2/−4) at 1.34 eV. That puts (+2/+1) 0.61 eV, (+1/0) 0.60 eV, (0/−2) 0.54 eV and (−2/−4) 0.42 eV below HSE06's conduction-band bottom. Not all of that study's levels are settled.", "At a charge of +2, its 2 nearest Sb (at first 2.51 Å away) move about 0.4 Å outwards. At a charge of −2, one Sb atom nearby moves 3.2 Å, into the empty site, and then has 1 S at 2.51 Å and 1 Sb at 2.85 Å. At a charge of −4, one Sb atom nearby moves 3.1 Å, into the empty site, and then has 3 Sb at 2.86 to 3.13 Å and 2 S at 3.34 to 3.43 Å.", "At a charge of −4, DD-RSH-CAM leaves a force of 1.1 eV/Å, net of any in the perfect cell, on an atom, so that state might gain up to some tenths of an eV by relaxing.", "At a charge of −4 the defect has more electrons than its kind usually holds. The extra electrons may be trapped on the host's atoms beside it, and no run shows whether they would be lower if trapped far away.", "At a charge of −4 it has in effect become Sb on S's site beside a vacancy of Sb. No barrier to that change was calculated, so a plain vacancy may persist, with other levels. Only the nearest neighbours are listed, so longer bonds may be left out.", "The remaining notes are on the crystal's structure and ground state.", "Started from a learned potential's guess instead, DFT relaxes the crystal into another form, with space group C2/m and 24.91 Å³ per atom, which is 13 meV per atom lower.", "The crystal lies 41 meV per atom above another structure of this formula, one from the Materials Project in space group Pnma."]}, "run_times": {"this_property": ["Our DFT code, r²SCAN DFPT permittivity and Born charges with their ground state (10 atoms, 108 k-points, further k-points of its own for the field's response): 33 s on 16 vCPUs (AMD EPYC).", "Our DFT code, RPA@r²SCAN dielectric matrix at one q-point with its ground state (10 atoms, 3 k-points, 1,068 empty bands, 150 eV screening cutoff): 24 s on 16 vCPUs (AMD EPYC).", "Our DFT code, DD-RSH-CAM single point (10 atoms, 60 k-points): 69 s on 16 vCPUs (AMD EPYC).", "Our DFT code, DD-RSH-CAM's screened stand-in single point with band energies (10 atoms, 60 k-points, bands at 6 k-points): 2.9 min on 16 vCPUs (AMD EPYC).", "Our DFT code, r²SCAN single point, 2 runs (10 atoms): 8 s (40 k-points) and 14 s (144 k-points) on 4 vCPUs (AMD EPYC).", "Our DFT code, r²SCAN single point with band energies (10 atoms, 40 k-points, bands at 98 k-points): 8 s on 16 vCPUs (AMD EPYC).", "Our DFT code, r²SCAN single point with band energies, 4 runs (10 atoms): from 8 s (40 k-points, bands at 10 k-points) to 21 s (80 k-points, bands at 4 k-points) on 4 vCPUs (AMD EPYC), summing to 55 s.", "Our DFT code, HSE06 single point with band energies (10 atoms, 60 k-points, bands at 6 k-points): 2.8 min on 16 vCPUs (AMD EPYC).", "Our DFT code, r²SCAN DFPT Γ-point phonons, permittivity and Born charges with their ground state (10 atoms, 108 k-points, further k-points of its own for the field's response): 50 s on 16 vCPUs (AMD EPYC).", "Our DFT code, r²SCAN DFPT Γ-point phonons with their ground state (10 atoms, 432 k-points): 79 s on 16 vCPUs (AMD EPYC).", "pydefect, finite-size charge corrections, 32 runs: 2 to 4 s each on 4 vCPUs, summing to 88 s.", "Its runs, timed or not, include those on the perfect crystal, and the semilocal search for the defect's structures."]}}